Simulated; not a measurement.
{"formula": "HfCuAl", "space_group": "Imma", "property": "electron–phonon coupling and superconductivity", "method": {"name": "An attempt at harmonic phonons and their coupling to the electrons by linear response in r²SCAN, without spin–orbit coupling, and then at the isotropic Eliashberg equations, with an assumed μ* of 0.13, the conventional value (arXiv:cond-mat/9604124), which we take at the phonons' root mean square energy", "program": "dft", "known_error": "In our tests on 39 superconductors it gave 0.3 to 5.5 times the measured transition temperature, and typically 1.3 times, on 20 its λ was typically 1.5 times the value inferred from experiment, and a few metals that hardly superconduct, or don't, got transitions of up to 12 K."}, "notes": ["The remaining notes are on the crystal's structure and ground state.", "r²SCAN can give a metal moments that are too large, or that the real one lacks, and can choose the wrong order."], "caution": "Some of these results are doubtful; see the notes after them.", "structure": {"cell": {"a": 5.102, "b": 5.198, "c": 7.147}, "sites": [["Hf", "4e", 0, 0.25, 0.625], ["Cu", "4c", 0.25, 0.25, 0.25], ["Al", "4a", 0, 0, 0]], "relaxed_in": "r²SCAN", "starting_structure": "a guess, made by putting other elements into another crystal's structure, and relaxing or resizing it with learned potentials"}, "values": {"electron_phonon_coupling_lambda": null, "superconducting_temperature_K": null}, "ground_state": {"method": "r²SCAN", "program": "dft", "energy_above_hull_meV_per_atom": 38, "magnetic_order": "ferromagnetic"}, "notes_on_the_results": {"notes": ["No value is given. The ground state has moments, which a run in PBEsol didn't keep, and this calculation is of the crystal without them.", "The run's numbers follow all the same. They may be far off.", "The DFT code relaxed the crystal again in r²SCAN, where its volume is 0.2% smaller. Linear response gave its harmonic phonons and their coupling to the electrons, on a mesh that stands for a supercell 12 Å wide. The electrons' smearing of 0.4 eV, with which the phonons were calculated, can hide a weak charge-density wave. For the sums over the Fermi surface, the phonons and their coupling were interpolated onto a much denser mesh.", "Coupling: λ = 0.54, with 1.08 states per eV per atom at r²SCAN's Fermi level. The density of states is averaged over much less than 0.1 eV, and a mean over that range differs from it. The phonons that couple have a logarithmic mean of 13.7 meV and a root mean square of 17.2 meV, so λ⟨ω²⟩ = 161 meV². That product goes inversely as the mass of the atoms that move, so it weighs light atoms most, and compares the strength of scattering only between crystals of like masses. The highest phonon is 56.0 meV.", "Phonons under 13.4 meV give half of λ. By wavevector, the 44% of the zone that couples most strongly gives half. The three lowest of the 18 branches give 41%. By the atoms that move, Hf gives 0.34, Cu gives 0.14 and Al gives 0.07.", "Transition: the isotropic Eliashberg equations give 1.5 K with an assumed repulsion of μ* = 0.13 at the phonons' root mean square energy, 2.4 K with 0.10 and 0.89 K with 0.16. McMillan's formula gives 1.7 K, and Allen and Dynes's 1.8 K.", "The anisotropic equations, which let the gap vary over the Fermi surface as it can in a clean crystal, and follow the density of states away from the Fermi level, give 2.1 K. At a quarter of that temperature, the middle 90% of the states at the Fermi level have gaps of 0.24 to 0.45 meV, a spread of 70% of their mean.", "The coupling makes the electrons 1 + λ = 1.54 times as heavy, and with that their heat capacity over the temperature is γ = 11.77 mJ/(mol K²) per formula unit. The bands alone give a plasma energy of E = 4.1 eV and a Fermi speed of v = 0.31 × 10⁶ m/s, in the mean over directions. Without defects, the London penetration depth is then ħc√(1 + λ)/E = 59 nm. Mitrović's fit gives a superconducting gap of Δ = 0.235 meV for the isotropic transition, and so a coherence length of ħv/(πΔ(1 + λ)) = 178 nm.", "With an eighth of the points on the mesh for the Fermi surface, λ comes out within 1%, and the transition within 0.1 K. The density of states on the mesh for the Fermi surface is 4% above the converged one, so λ is probably about as much too high. The figure that is given for the states at the Fermi level is the converged one, and not the mesh's. The phonons' own mesh wasn't refined. At q = (0, 0.5, 0.5) and q = (0.5, 0, 0.5) in the reciprocal axes of the cell that is given, where a distortion would double the primitive cell, the phonons are merely interpolated, so an instability there could be missed.", "The remaining notes are on the crystal's structure and ground state.", "The crystal lies 38 meV per atom above another structure of this formula, one from Alexandria in space group P-62m."]}, "run_times": {"this_property": ["r²SCAN single point, 2 runs (6 atoms): 5 s (5×5×5 k-mesh) and 25 s (10×10×10 k-mesh) on 4 vCPUs (Intel Xeon).", "r²SCAN relaxation (6 atoms, 432 k-points, 5 steps): 16 s on 4 vCPUs (Intel Xeon).", "r²SCAN DFPT electron–phonon coupling with its ground state, Boltzmann resistivity and Eliashberg equations (6 atoms, 432 k-points, 16-point q-mesh, 8,192-point fine k- and q-mesh): 34 min on 60 vCPUs (Intel Xeon).", "Together these used 34 vCPU-hours."]}}